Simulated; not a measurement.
{"step": "Al(CH3CH(CH2)CH3)2(Cp)* → Al(CH3CH(CH2)CH3)2* + (Cp)*", "abbreviations": {"CH3CH(CH2)CH3": "isobutyl, C4H9", "Cp": "cyclopentadienyl, C5H5"}, "face": "Al₃Ta(110)", "about": "Part of a network of reactions for the thermal atomic layer deposition of Al3Ta on itself. The slab was cut from the crystal at rev-vdW-DF2's lattice (a = 3.846, c = 8.550 Å), and is 8.1 Å thick, with its lowest 57% of atoms held and Al outermost. In rev-vdW-DF2 it had the lowest surface energy of 23 endings of 9 low-index faces that aren't polar, each in its smallest cell, at chemical potentials midway between those of the film's equilibria with its two neighbouring solids. In rev-vdW-DF2's tests of this slab with Cl, CO and an adatom, a finer k-mesh than the energies' moved an energy of adsorption by up to 0.01 eV (0.7%), a wider cell (where the site was the same) by 0.01 eV (0.6%), and more held layers by 0.04 eV (2.3%), where the percentages are of those energies' mean size.", "method": "Plane-wave PAW DFT in our DFT code. rev-vdW-DF2 made the structures and vibrations, from starts that learned potentials proposed, and r²SCAN+rVV10, optB88-vdW and RPBE are single points on those structures. optB88-vdW is close kin to rev-vdW-DF2, so their agreement shows little, and RPBE has no dispersion, so it binds large fragments too weakly. A star marks what is adsorbed. Each fragment is alone in its cell on a clean face, where a film that grows is crowded and rough. Energies are electronic, with no zero-point energy unless they say so. The slab is Al88Ta24, with its lowest 64 atoms held, in a cell of 1.86 nm² by 27.5 Å, with a dipole correction. Its k-mesh is 2×2 shifted for structures and 3×3 shifted for energies, which are extrapolated from a Gaussian smearing of 0.2 eV. Each energy had a search for lower electronic states. rev-vdW-DF2's also tested for a magnet, and the other methods have spin only where it found one. Wavenumbers are with the slab held still, so by the reduced mass the stretch of a bond to one of its atoms is too low, by up to about half where that atom is much the lighter. Reactants and products are each at their lowest found, and apart, from runs that aren't among those timed here. Free molecules and solids were relaxed in rev-vdW-DF2 too, in cells and meshes of their own, and each method has one cutoff for them and the slab. Atoms count as bonded within 1.22 times the sum of their covalent radii plus 0.1 Å, and hollows of different stacking aren't told apart.", "search": "The learned potential PET-MAD began 32 scans, and refined the lowest, which it also tried at 24 other places. Another learned potential climbed from 32 copies of the lowest tops. DFT tried 2 of the lowest paths, and a lower one may exist. Moves between sites and conformers are taken to be faster than the step. One calculator jumped between all these structures, which is the likely cause of any warning on its trajectory's energy.", "known_errors": ["Against 15 barriers of small molecules on Ru, Rh, Ir and NiAl, derived from measurements (three are those of functionals that match molecular beams, one of them RPBE), the mean absolute error was 0.41 eV (46% of the mean size) in rev-vdW-DF2, 0.50 (55%) in r²SCAN+rVV10, 0.35 (39%) in optB88-vdW and 0.16 (18%) in RPBE. On average rev-vdW-DF2 put the 7 from the gas 0.56 eV (77%) too low, the 5 splittings on the surface 0.29 eV (31%) too low and the 3 recombinations 0.28 eV (22%) too high. In rev-vdW-DF2, 29 differences between them of over 0.2 eV (0.87 on average) were 58% off, and 86% had the right sign. So rev-vdW-DF2 missed our pass mark (0.2 eV and 25%, with differences under 50% off and 85% right in sign). RPBE met it. Trends between faces are barely tested. No measured case had a halogen, a precursor or a large ligand, or was on Mo or a silicide.", "In all 26 whole reactions that were checked against tabulated enthalpies (of metal halides, carbonyls and RuO₄), all four methods put the way from the gaseous precursor to the film too far uphill, by a mean 1.6 to 1.9 eV a molecule (47% to 57% of the mean size). Their spread doesn't show this error, and how it's shared among the steps is unknown.", "A random 162 steps were searched again on PET-MAD alone, about three times as hard and from another seed. In rev-vdW-DF2 its top was over 0.1 eV lower (about 14% of a typical barrier) in 24, and that much higher in 11. Only 10 of the lower ones were converged saddles that lead to the products, and those were at most 0.5 eV lower.", "As a test of the program alone, VASP made r²SCAN+rVV10 single points on the same structures for 1099 steps of smaller fragments without spin. Its barriers differed from our DFT code's by a mean 0.004 eV (0.6% of their mean size), and by at most 0.03."], "outcome": "The top is a saddle that was converged on DFT's forces, with a negative curvature along its mode. DFT relaxations from its two sides gave the structures before and after it. Those could stop at 0.05 eV/Å, so either may be a shelf and no true minimum.", "top_above_the_reactants_eV": {"rev-vdW-DF2": 0.14, "r²SCAN+rVV10": 0.15, "optB88-vdW": 0.15, "RPBE": 0.06, "range": "0.09 eV, 72% of their mean size (0.01 eV without RPBE)"}, "top_above_the_free_molecule_eV": {"rev-vdW-DF2": -0.96, "r²SCAN+rVV10": -0.99, "optB88-vdW": -0.99, "RPBE": 0.86, "range": "1.85 eV, 195% of their mean size (0.03 eV without RPBE)", "signs": "differ, but only by RPBE's"}, "reaction_energy_eV": {"rev-vdW-DF2": -0.64, "r²SCAN+rVV10": -0.6, "optB88-vdW": -0.63, "RPBE": -0.86, "range": "0.26 eV, 38% of their mean size (0.04 eV without RPBE)", "signs": "agree"}, "rates": {"about": "By transition-state theory, at kT/h over the highest in free energy of the top and the two sides, with no tunnelling, diffusion or count of equivalent paths. Where two fragments meet, a constant is per site, and is to be multiplied by both coverages. The adsorbate's atoms vibrate harmonically on a rigid slab, with imaginary modes and those under 50 cm⁻¹ raised to that, which understates the entropy of what is loosely bound.", "°C": [200, 300, 400], "forward": {"rev-vdW-DF2_zero_point_change_to_the_top_eV": -0.03, "rev-vdW-DF2_prefactor_over_the_top_at_300_°C_per_s": "5.2e+12", "log10_rate_constant_per_s": {"rev-vdW-DF2": [11.5, 11.7, 11.9], "r²SCAN+rVV10": [11.4, 11.7, 11.8], "optB88-vdW": [11.4, 11.7, 11.9], "RPBE": [12.4, 12.4, 12.5], "range": [1.0, 0.7, 0.7], "range_without_RPBE": [0.1, 0.0, 0.1]}}, "backward": {"rev-vdW-DF2_zero_point_change_to_the_top_eV": 0.0, "rev-vdW-DF2_prefactor_over_the_top_at_300_°C_per_s": "3.4e+11", "log10_rate_constant_per_s": {"rev-vdW-DF2": [3.2, 4.6, 5.6], "r²SCAN+rVV10": [3.5, 4.9, 5.9], "optB88-vdW": [3.2, 4.6, 5.7], "RPBE": [1.8, 3.5, 4.6], "range": [1.7, 1.4, 1.3], "range_without_RPBE": [0.3, 0.3, 0.3]}}, "from_the_gas": {"about": "Of an ideal gas that is trapped at every collision, and then either leaves or takes this step, on 15 sites a nm².", "collisions_per_site_and_s_at_10_Pa": [5600.0, 5100.0, 4700.0], "log10_chance_per_collision": {"rev-vdW-DF2": [0.0, 0.0, -0.2], "r²SCAN+rVV10": [0.0, 0.0, -0.1], "optB88-vdW": [0.0, 0.0, -0.1], "RPBE": [-16.2, -14.5, -13.3], "range": [16.2, 14.5, 13.2], "range_without_RPBE": [0.0, 0.0, 0.1]}}}, "in_rev-vdW-DF2": {"apart": {"Al(CH3CH(CH2)CH3)2(Cp)*": "Al to 2 Al and 1 Ta; C to 1 Al", "Al(CH3CH(CH2)CH3)2*": "Al to 3 Al and 1 Ta", "(Cp)*": "C to 1 Al (×2)"}, "along_the_path": {"before": {"eV_against_the_top_on_the_structures_mesh": -0.14, "parting_Al1–C32_Å": 2.13, "bonded": "Al to 2 Al and 1 Ta; C to 1 Al"}, "top": {"eV_against_the_top_on_the_structures_mesh": 0.0, "parting_Al1–C32_Å": 2.51, "bonded": "Al to 2 Al and 1 Ta; C to 1 Al"}, "after": {"eV_against_the_top_on_the_structures_mesh": -0.08, "parting_Al1–C32_Å": 3.18, "bonded": "Al to 2 Al and 1 Ta; C to 1 Al (×2)"}}, "at_the_top": {"bonds_to_the_slab_Å": {"Al1–Al(s)": [2.75, 2.89], "Al1–Ta(s)": [2.88], "C34–Al(s)": [2.31]}, "own_bonds_Å": {"Al1–C2": 2.09, "C2–C5": 1.54, "C5–C7": 1.53, "C5–C11": 1.53, "Al1–C15": 2.05, "C15–C18": 1.55, "C18–C20": 1.53, "C18–C24": 1.53, "C28–C30": 1.41, "Al1–C32": 2.51, "C30–C32": 1.41, "C32–C34": 1.45, "C28–C36": 1.41, "C34–C36": 1.44}, "bader_charge_e": -0.79, "bader_charges_e": {"Al1": 1.56, "C2": -0.69, "C5": 0.09, "C7": 0.01, "C11": 0.02, "C15": -0.67, "C18": 0.07, "C20": 0.02, "C24": 0.02, "C28": -0.06, "C30": -0.05, "C32": -0.24, "C34": -0.37, "C36": -0.21}, "work_function_eV": {"clean": 4.01, "with_it": 3.79}, "d_band_centre_of_the_bonded_atoms_when_clean_eV": 0.47, "largest_move_of_a_slab_atom_Å": 0.2, "wavenumbers_cm-1": "64i 21 38 49 58 67 78 89 101 108 110 122 138 162 165 189 207 225 228 231 242 263 284 314 345 364 387 406 424 532 551 567 571 580 599 723 738 742 792 804 809 817 860 871 889 901 930 931 935 940 967 987 991 999 1037 1044 1052 1057 1100 1131 1146 1152 1157 1180 1214 1226 1284 1294 1295 1302 1314 1340 1341 1348 1348 1363 1368 1385 1398 1412 1428 1430 1434 1437 1447 1448 1451 1457 2747 2813 2837 2843 2885 2886 2911 2920 2925 2931 2953 2981 2985 2988 2991 2996 2998 3035 3055 3069 3085 3110 3130", "structure_Å": "Al1 0.00 0.00 1.62; C2 1.12 1.52 2.52; H3 1.85 2.16 1.95; H4 0.29 2.24 2.67; C5 1.82 1.25 3.87; H6 1.16 0.61 4.49; C7 3.15 0.52 3.67; H8 3.84 1.15 3.09; H9 3.63 0.29 4.64; H10 3.02 -0.43 3.13; C11 2.04 2.56 4.64; H12 2.52 2.38 5.61; H13 1.09 3.08 4.82; H14 2.69 3.24 4.06; C15 0.44 -1.68 2.70; H16 1.28 -2.12 2.12; H17 0.94 -1.28 3.60; C18 -0.49 -2.82 3.19; H19 -1.30 -3.01 2.44; C20 0.28 -4.13 3.35; H21 0.71 -4.48 2.40; H22 -0.38 -4.94 3.72; H23 1.11 -4.00 4.07; C24 -1.17 -2.48 4.52; H25 -1.78 -1.57 4.49; H26 -1.83 -3.30 4.84; H27 -0.40 -2.35 5.30; C28 -3.89 1.91 2.70; H29 -4.51 2.80 2.67; C30 -2.51 1.87 3.02; H31 -1.91 2.73 3.30; C32 -2.07 0.54 2.93; H33 -1.20 0.15 3.47; C34 -3.17 -0.29 2.49; H35 -3.26 -1.36 2.71; C36 -4.31 0.60 2.41; H37 -5.34 0.25 2.30; Ta(s) -0.55 0.35 -1.18; Al(s) -0.82 -2.20 -0.06; Al(s) 1.87 1.22 0.02; Al(s) -2.98 -0.49 0.20"}}, "notes": ["Whatever has over nine atoms other than H is in a wider cell than the rest. Each energy is taken against its own cell's clean slab.", "In RPBE the reactant lies above the free molecule at this structure, so that method's rates here mean little.", "No barrier was sought between the gas and its adsorbed state."], "run_times": ["a search for a fragment's poses with the learned potential PET-MAD (149 atoms): 1,609 s on 16 vCPUs (Intel Xeon).", "a search for a step's saddles with the learned potential PET-MAD (149 atoms): 2,246 s on 16 vCPUs (Intel Xeon).", "rev-vdW-DF2 search for a saddle and its ends in our DFT code, with the learned potential PET-MAD choosing the steps, 2 runs (149 atoms): 977 to 1,002 s each on 16 vCPUs (AMD EPYC).", "rev-vdW-DF2 relaxation of a slab in our DFT code (112 atoms): 74 s on 16 vCPUs (AMD EPYC).", "rev-vdW-DF2 single point on a slab in our DFT code, with a search for lower electronic states, 3 runs (112 to 149 atoms): 42 to 577 s each on 16 vCPUs (AMD EPYC).", "r²SCAN+rVV10 single point on a slab in our DFT code, with a search for lower electronic states, 2 runs (112 to 149 atoms): 240 to 257 s each on 16 vCPUs (AMD EPYC).", "optB88-vdW single point on a slab in our DFT code, with a search for lower electronic states, 2 runs (112 to 149 atoms): 103 to 347 s each on 16 vCPUs (AMD EPYC, Intel Xeon).", "RPBE single point on a slab in our DFT code, with a search for lower electronic states, 2 runs (112 to 149 atoms): 89 to 110 s each on 16 vCPUs (AMD EPYC, Intel Xeon).", "searches for saddles and their ends with a learned potential, and not DFT (149 atoms): 27 s on one shared H100.", "rev-vdW-DF2 force constants of an adsorbate by finite differences in our DFT code, 7 runs (149 atoms): 795 to 2,299 s each on 16 vCPUs (AMD EPYC, Intel Xeon)."]}